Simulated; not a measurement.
{"formula": "NaTm(SO4)2", "space_group": "P2_1/m", "property": "refractive index and optical absorption", "method": {"name": "r²SCAN by independent particles, moved to HSE06's gap, without excitons, local fields, phonons or spin–orbit coupling", "program": "our DFT code"}, "notes": ["The 4f electrons of Tm are held in the core, so every transition from or to them is missing, and the real crystal can absorb light below these onsets.", "The onsets share the error of HSE06's gap. In our tests on 19 crystals other than halides to which it gave over 6 eV, HSE06 missed the measured gap, mostly an edge of absorption, by 0.65 eV on average, and was usually too narrow.", "Coordinates of k are in the reciprocal axes of the conventional cell.", "The remaining notes are on the crystal's structure and ground state.", "Tm is calculated as trivalent, with its 4f electrons held in the core, so their moment and levels are left out. Its PAW file is pslibrary's, regenerated with an added f projector that was set by agreement with VASP.", "Tm's empty 4f level may really lie below the conduction band, and narrow the gap.", "The gap in r²SCAN is usually too narrow, unless a real 4f level lies inside it."], "structure": {"cell": {"a": 4.629, "b": 6.806, "c": 9.547, "beta": 97.4}, "sites": [["Na", "2e", 0.1234, 0.25, 0.3499], ["Tm", "2e", 0.1455, 0.25, 0.8215], ["S", "2e", 0.6367, 0.25, 0.0719], ["S", "2e", 0.6604, 0.25, 0.5938], ["O", "2e", 0.3153, 0.25, 0.0606], ["O", "2e", 0.3544, 0.25, 0.625], ["O", "2e", 0.6632, 0.25, 0.4423], ["O", "2e", 0.7056, 0.25, 0.9228], ["O", "4f", 0.1823, 0.5787, 0.3349], ["O", "4f", 0.24, 0.5749, 0.8527]], "relaxed_in": "r²SCAN", "starting_structure": "a calculated one from the Materials Project"}, "values": {"refractive_index_at_long_wavelengths": 1.62, "electronic_permittivity": 2.63, "refractive_index_at_589_nm": 1.63, "refractive_index_at_589_nm_by_polarisation": {"along b": 1.61, "at 32° from a": 1.62, "at 39° from c": 1.67}, "birefringence_at_long_wavelengths": 0.053, "birefringence_at_589_nm": 0.055, "abbe_number": 79, "onset_of_direct_absorption_at_1_per_μm_eV": 8.04, "onset_above_band_gap_eV": 0.18, "onset_of_direct_absorption_at_10_per_μm_eV": 8.17, "direct_absorption_at_589_nm_per_μm": 0, "efficiency_of_an_ideal_solar_cell_0.5_μm_thick_by_direct_absorption_percent": 0.0}, "ground_state": {"method": "r²SCAN", "program": "our DFT code", "energy_above_hull_meV_per_atom": 0, "magnetic_order_without_4f_moments": "none"}, "notes_on_the_results": {"notes": ["Every transition is moved up by 1.24 eV, which makes the least direct gap 8.04 eV, as in HSE06. The band gap in HSE06 is 7.86 eV, and without phonons nothing is absorbed between the two.", "The transition across r²SCAN's least direct gap, at a point near k = (0.5, 0.38, −0.02), is weak: its Kane energy 2|p|²/m is 0.24 eV, as a mean over polarisations. That is summed over the 2 transitions within about 0.03 eV of the lowest. The first transition at that point whose mean Kane energy is 1 eV or more lies 1.18 eV higher.", "Some polarisation reaches 1 per μm at 8.04 eV, and at 8.12 eV all of them do, a spread of 0.08 eV. The first polarisation lies along a and the last along b, 90° apart.", "Up to 15 eV, the mean ε₂, smoothed, has peaks of 1.2 at 9.3 eV and 4.2 at 12.2 eV.", "The remaining notes are on the crystal's structure and ground state.", "An estimate puts this formula's other structure higher. It rests on a stored DFT result in VASP's r²SCAN, shifted by a fit to the scale of our DFT code's r²SCAN. Only the shift depends on a structure that a learned potential relaxed."], "on_the_method": {"known_error": "We have no test with 4f electrons held in the core, and in our tests on 54 other crystals with direct gaps over 1.2 eV, it missed the refractive index measured below the gap by 3% on average."}}, "run_times": {"this_property": ["Our DFT code, HSE06 single point with band energies (24 atoms, 16 k-points, bands at 6 k-points): 95 s on 16 vCPUs (AMD EPYC).", "Our DFT code, r²SCAN single point with independent-particle optics, 2 runs (24 atoms, 60 k-points): 26 s (1 k-point for the optics, 61 empty bands) and 6.4 min (86 empty bands) on 4 vCPUs (AMD EPYC).", "Together these used 53 vCPU-minutes."]}}